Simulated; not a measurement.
{"material": "Lu2Ni2In", "space_group": "Cmmm (65)", "method": "Plane-wave PAW DFT in our DFT code, on a perfect, fully ordered crystal, which may really be disordered, or stable only at another pressure or temperature. The main method, r²SCAN, relaxed it at 0 K within its space group, and searched its primitive cell for a lower electronic or magnetic state. Its Fermi surface is in r²SCAN, PBEsol, LAK (the meta-GGA of Lebeda, Aschebrock and Kümmel), HSE06 and r²SCAN with spin–orbit coupling, all from that structure and any moments, with no further search. Spin–orbit coupling is left out unless it's named. The interpolated bands were cut into sheets at a row of energies, for a thermal mean at 295 K, and Chambers's formula was summed over the electrons' semiclassical orbits on them, without magnetic breakdown. Except in any section on phonons, the scattering isn't calculated. Every state is assumed to have either the same mean free path λ or the same relaxation time, whose size then cancels from the weak-field Hall coefficient. In r²SCAN, PBEsol, LAK, HSE06 and r²SCAN with spin–orbit coupling the sheets are the program's coarser ones, since the run with the usual ones failed. The Hall tensors for assumed scattering in r²SCAN, PBEsol, LAK, HSE06 and r²SCAN with spin–orbit coupling, at 295 K, and any bands' parts of them, come instead from further runs, in which our own code summed the weak-field limit of Chambers's formula over the sheets' triangles, with no orbits. Those sheets were cut at the usual accuracy, though in PBEsol, LAK, HSE06 and r²SCAN with spin–orbit coupling without the program's optional refinement.", "definitions": "The Hall tensor R is that of E = (R B) × J, and is negative for electrons. Its mean is a third of its trace. The Hall density is 1/|eR|, from that mean, and counts the carriers only for a single round pocket. ρλ is the resistivity times an equal path, and its mean is that of the mean conductivity. The Hall mobility is the size of the mean R over the mean resistivity, so in an anisotropic metal it mixes directions. It's left out where the anisotropy is extreme, or puts it above the mobility for every choice of axes. The ballistic conductance is per area of the named plane. x lies along a, y in the plane of a and b, and z at right angles to both.", "tests": "Our tests, as shares of a Hall tensor's largest component (or of 0.5e-10 m³/C, if that is more), for assumed scattering: in the main method, finer meshes and sheets moved about 4,000 metals' tensors at 0 K by a median 0.3%, about one in 100 by over 10%, and the worst by 56%. Our own sum over the triangles stands in for the orbits where the usual sheets failed, where ρλ differs over tenfold between directions, or where the tensors at 0 and 295 K lie very far apart. In PBEsol, VASP with BoltzTraP2 repeated 131 cells of up to 8 atoms within a median 2.5% for equal paths and 5% for equal times, though a tenth were over about 20% off, and the worst 73%. The finer settings moved the mean transverse magnetoresistance at 100 T nm by a median 0.3% of itself and up to 20%, where it's over 0.001%. HSE06's k-mesh is twice as coarse as the others', and neither it nor the phonons' meshes were tested.", "lab_check": "Our Hall coefficients missed their lab check, which was fixed beforehand for equal paths. In 15 nonmagnetic compounds at room temperature, two of them silicides and none an aluminide, the main method's differed from the measured ones by a median 59%, with one sign wrong, and 5 of 14 elements' signs were wrong too. For equal times the compounds' differed by 57%, with no sign wrong. With the phonons' own scattering they differed by 39%, with no sign wrong, in the 14 that gave a value. Most of the measurements are of films or were read off figures, and three doubtful ones were left out. Other studies of three of our worst misses, which we looked for only afterwards, differ from those used by up to tenfold and lie nearer to ours, so these figures may overstate our errors up to twofold.", "doubts": ["Some of these results are doubtful; see the notes after them."], "with_the_phonons'_scattering": "Its phonons weren't calculated, so its stability is unchecked too.", "Hall_coefficient_at_295_K_for_assumed_scattering_1e-10_m3_C": {"r²SCAN": {"equal_mean_free_paths": {"field along a": -3.96, "field along b": 0.364, "field along c": 0.048, "mean": -1.18}, "equal_relaxation_times": {"field along a": -3.52, "field along b": -0.06, "field along c": -1.5, "mean": -1.7}}, "PBEsol": {"equal_mean_free_paths": {"field along a": -3.73, "field along b": 0.608, "field along c": -0.176, "mean": -1.1}, "equal_relaxation_times": {"field along a": -3.38, "field along b": -0.015, "field along c": -1.93, "mean": -1.77}}, "LAK": {"equal_mean_free_paths": {"field along a": -4.05, "field along b": 0.246, "field along c": 0.251, "mean": -1.19}, "equal_relaxation_times": {"field along a": -3.58, "field along b": 0.064, "field along c": -1.15, "mean": -1.56}}, "HSE06": {"equal_mean_free_paths": {"field along a": -3.47, "field along b": -0.206, "field along c": -0.307, "mean": -1.33}, "equal_relaxation_times": {"field along a": -3.76, "field along b": -0.669, "field along c": -0.935, "mean": -1.79}}, "r²SCAN with spin–orbit coupling": {"equal_mean_free_paths": {"field along a": -3.98, "field along b": 0.392, "field along c": 0.124, "mean": -1.16}, "equal_relaxation_times": {"field along a": -3.61, "field along b": 0.033, "field along c": -1.43, "mean": -1.67}}}, "its_mean_for_equal_paths": {"sign": "All 5 methods with a value have it negative, though they share that assumption.", "range_across_methods_1e-10_m3_C": 0.23, "as_percent_of_their_mean_size": 19.0}, "from_that_mean": {"r²SCAN": {"sign": "as of electrons", "Hall_density_1e22_per_cm3": 5.28, "Hall_density_per_atom": 1.01, "Hall_mobility_for_each_nm_of_path_cm2_V_s": 0.891}, "PBEsol": {"sign": "as of electrons", "Hall_density_1e22_per_cm3": 5.68, "Hall_density_per_atom": 1.08, "Hall_mobility_for_each_nm_of_path_cm2_V_s": 0.826}, "LAK": {"sign": "as of electrons", "Hall_density_1e22_per_cm3": 5.26, "Hall_density_per_atom": 1.0, "Hall_mobility_for_each_nm_of_path_cm2_V_s": 0.902}, "HSE06": {"sign": "as of electrons", "Hall_density_1e22_per_cm3": 4.7, "Hall_density_per_atom": 0.895, "Hall_mobility_for_each_nm_of_path_cm2_V_s": 1.01}, "r²SCAN with spin–orbit coupling": {"sign": "as of electrons", "Hall_density_1e22_per_cm3": 5.4, "Hall_density_per_atom": 1.03, "Hall_mobility_for_each_nm_of_path_cm2_V_s": 0.859}}, "by_band_in_r²SCAN_for_equal_paths": {"about": "The bands near the Fermi level, upwards in energy, but for those with next to no part. Two that a screw axis sticks together on a face of the zone count as one.", "bands": [{"percent_of_the_conductivity": 27.4, "part_of_the_mean_Hall_coefficient_1e-10_m3_C": 0.664}, {"percent_of_the_conductivity": 40.7, "part_of_the_mean_Hall_coefficient_1e-10_m3_C": 0.264}, {"percent_of_the_conductivity": 30.6, "part_of_the_mean_Hall_coefficient_1e-10_m3_C": -1.64}, {"percent_of_the_conductivity": 1.3, "part_of_the_mean_Hall_coefficient_1e-10_m3_C": -0.465}]}, "magnetoresistance": {"about": "The rise of the resistivity in a field, in % and to no finer than 0.001, for equal paths. It depends only on the field times the path. A mean is over fields and currents along x, y and z. These values have no lab check.", "transverse_mean": {"r²SCAN": {"100 T nm": 2.0, "1000 T nm": 48.0}, "PBEsol": {"100 T nm": 1.9, "1000 T nm": 48.0}, "LAK": {"100 T nm": 2.0, "1000 T nm": 48.0}, "HSE06": {"100 T nm": 2.2, "1000 T nm": 48.0}, "r²SCAN with spin–orbit coupling": {"100 T nm": 1.8, "1000 T nm": 47.0}}, "longitudinal_mean": {"r²SCAN": {"100 T nm": 0.76, "1000 T nm": 15.0}, "PBEsol": {"100 T nm": 0.78, "1000 T nm": 15.0}, "LAK": {"100 T nm": 0.73, "1000 T nm": 15.0}, "HSE06": {"100 T nm": 0.73, "1000 T nm": 15.0}, "r²SCAN with spin–orbit coupling": {"100 T nm": 0.64, "1000 T nm": 14.0}}, "in_r²SCAN_at_100_T_nm": {"field along x": {"current along x": 0.63, "current along y": 1.9, "current along z": 0.96}, "field along y": {"current along x": 2.7, "current along y": 1.2, "current along z": 3.1}, "field along z": {"current along x": 0.68, "current along y": 2.5, "current along z": 0.47}}}, "Fermi_surface": {"r²SCAN": {"rho_lambda_1e-16_ohm_m2": {"along a": 9.66, "along b": 28.9, "along c": 11.4, "mean": 13.3}, "mean_speed_1e5_m_s": 6.11, "ballistic_conductance_1e15_S_m2": {"(001)": 0.549, "(100)": 0.63, "(010)": 0.314, "(110)": 0.624, "(101)": 0.682, "(011)": 0.554, "(111)": 0.676}}, "PBEsol": {"rho_lambda_1e-16_ohm_m2": {"along a": 9.76, "along b": 27.4, "along c": 11.5, "mean": 13.3}, "mean_speed_1e5_m_s": 5.75, "ballistic_conductance_1e15_S_m2": {"(001)": 0.546, "(100)": 0.625, "(010)": 0.325, "(110)": 0.622, "(101)": 0.675, "(011)": 0.551, "(111)": 0.669}}, "LAK": {"rho_lambda_1e-16_ohm_m2": {"along a": 9.56, "along b": 29.4, "along c": 11.2, "mean": 13.1}, "mean_speed_1e5_m_s": 6.19, "ballistic_conductance_1e15_S_m2": {"(001)": 0.557, "(100)": 0.638, "(010)": 0.312, "(110)": 0.629, "(101)": 0.693, "(011)": 0.56, "(111)": 0.686}}, "HSE06": {"rho_lambda_1e-16_ohm_m2": {"along a": 9.74, "along b": 27.8, "along c": 11.3, "mean": 13.2}, "mean_speed_1e5_m_s": 7.48, "ballistic_conductance_1e15_S_m2": {"(001)": 0.548, "(100)": 0.627, "(010)": 0.312, "(110)": 0.619, "(101)": 0.683, "(011)": 0.557, "(111)": 0.677}}, "r²SCAN with spin–orbit coupling": {"rho_lambda_1e-16_ohm_m2": {"along a": 9.78, "along b": 29.8, "along c": 11.5, "mean": 13.5}, "mean_speed_1e5_m_s": 5.94, "ballistic_conductance_1e15_S_m2": {"(001)": 0.542, "(100)": 0.623, "(010)": 0.308, "(110)": 0.615, "(101)": 0.675, "(011)": 0.547, "(111)": 0.668}}}, "at_0_K": {"Hall_coefficient_1e-10_m3_C": {"r²SCAN": {"equal_mean_free_paths": {"field along a": -4.3, "field along b": 0.19, "field along c": -0.009, "mean": -1.37}, "equal_relaxation_times": {"field along a": -3.59, "field along b": -0.051, "field along c": -1.52, "mean": -1.72}}}, "largest_change_of_a_component_with_finer_meshes_and_sheets_in_r²SCAN": {"equal_mean_free_paths": {"1e-10_m3_C": 0.02, "percent_of_the_largest_component": 0.5}, "equal_relaxation_times": {"1e-10_m3_C": 0.013, "percent_of_the_largest_component": 0.4}}}, "copper_calculated_likewise": {"Hall_coefficient_at_295_K_1e-10_m3_C": {"with_the_phonons'_scattering": {"r²SCAN": -0.399, "PBEsol": -0.389, "RPBE": -0.477}, "equal_mean_free_paths": {"r²SCAN": -0.357, "PBEsol": -0.358, "LAK": -0.35, "HSE06": -0.375}, "equal_relaxation_times": {"r²SCAN": -0.452, "PBEsol": -0.453, "LAK": -0.444, "HSE06": -0.472}}, "transverse_magnetoresistance_at_100_T_nm_percent": {"r²SCAN": 0.027, "PBEsol": 0.027, "LAK": 0.027, "HSE06": 0.028}}, "structure_in_r²SCAN": {"conventional_cell": {"lengths_A": [3.82, 13.9643, 3.5704], "angles_deg": [90.0, 90.0, 90.0]}, "primitive_vectors_A": [[1.91, -6.9822, 0.0], [1.91, 6.9822, 0.0], [0.0, 0.0, 3.5704]], "fractional_sites": [["Lu", 0.8608, 0.1392, 0.0], ["Lu", 0.1392, 0.8608, 0.0], ["Ni", 0.6987, 0.3013, 0.5], ["Ni", 0.3013, 0.6987, 0.5], ["In", 0.5, 0.5, 0.5]]}, "notes_on_the_results": {"doubts": ["For a field along at least one axis, the Hall coefficient's sign depends on the scattering.", "In r²SCAN its ρλ differs 3-fold between directions, so a polycrystal's Hall coefficient can lie far from this mean."]}, "run_times": ["r²SCAN relaxation of the crystal, with a search for lower electronic states, in our DFT code (5 atoms): 165 s on 32 vCPUs (Intel Xeon).", "r²SCAN Fermi sheets at 295 K, with their orbits in a magnetic field, in our DFT code, in which at least one calculation stopped for want of memory: 129 s on 16 vCPUs (AMD EPYC).", "r²SCAN Fermi sheets at 295 K, with their orbits in a magnetic field, in our DFT code (5 atoms): 136 s on 16 vCPUs (AMD EPYC).", "r²SCAN Fermi sheets at 0 K, with their orbits in a magnetic field, in our DFT code, 2 runs (5 atoms): 50 to 72 s each on 16 vCPUs (AMD EPYC, Intel Xeon).", "PBEsol Fermi sheets at 295 K, with their orbits in a magnetic field, in our DFT code, in which at least one calculation stopped for want of memory: 156 s on 16 vCPUs (Intel Xeon).", "PBEsol Fermi sheets at 295 K, with their orbits in a magnetic field, in our DFT code (5 atoms): 34 s on 16 vCPUs (AMD EPYC).", "LAK Fermi sheets at 295 K, with their orbits in a magnetic field, in our DFT code, in which at least one calculation stopped for want of memory: 50 s on 16 vCPUs (AMD EPYC 9R45).", "LAK Fermi sheets at 295 K, with their orbits in a magnetic field, in our DFT code (5 atoms): 135 s on 16 vCPUs (Intel Xeon).", "HSE06 Fermi sheets at 295 K, with their orbits in a magnetic field, in our DFT code, in which at least one calculation stopped for want of memory: 274 s on 16 vCPUs (Intel Xeon).", "HSE06 Fermi sheets at 295 K, with their orbits in a magnetic field, in our DFT code (5 atoms): 47 s on 16 vCPUs (AMD EPYC).", "r²SCAN with spin–orbit coupling Fermi sheets at 295 K, with their orbits in a magnetic field, in our DFT code, in which at least one calculation stopped for want of memory: 258 s on 16 vCPUs (Intel Xeon).", "r²SCAN with spin–orbit coupling Fermi sheets at 295 K, with their orbits in a magnetic field, in our DFT code (5 atoms): 147 s on 16 vCPUs (Intel Xeon).", "r²SCAN Fermi sheets at 295 K, for the sum over their triangles, in our DFT code (5 atoms): 225 s on 16 vCPUs (AMD EPYC).", "PBEsol Fermi sheets at 295 K, for the sum over their triangles, in our DFT code (5 atoms): 106 s on 16 vCPUs (AMD EPYC).", "LAK Fermi sheets at 295 K, for the sum over their triangles, in our DFT code (5 atoms): 56 s on 16 vCPUs (AMD EPYC).", "HSE06 Fermi sheets at 295 K, for the sum over their triangles, in our DFT code (5 atoms): 104 s on 16 vCPUs (AMD EPYC).", "r²SCAN with spin–orbit coupling Fermi sheets at 295 K, for the sum over their triangles, in our DFT code (5 atoms): 113 s on 16 vCPUs (AMD EPYC)."]}